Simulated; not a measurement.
{"formula": "Bi2ZnVO6", "space_group": "P4mm", "property": "magnetic ground state among collinear orders", "method": {"name": "r²SCAN+U (U = 1 eV on V)", "program": "dft", "known_error": "On oxides and halides with a U in our tests, it told rightly whether a magnet has a net moment or is an antiferromagnet in 158 of 184, missed measured ordered moments by 0.3 μB on average, and gave an order to 10 of 11 that really have none. Its competing phases and elements may have used any of our builds. Put on one zero, their energies agreed within 0.13 meV per atom in nine of ten, but about one magnetic run in fifty ended in another state."}, "notes": ["The moments are spins alone, and a site's is that within a sphere whose radius is about 0.4 of its atom's shortest bond.", "A label such as O2 counts that element's sites, in the structure's order.", "The values with spin–orbit coupling rest on a further run, with no atom moved and the spins started along c. All the others leave it out.", "With spin–orbit coupling a gap in r²SCAN+U is usually too narrow, so it needn't be nearer the real one than the gap without.", "A U can give moments to a compound with one d electron that really has none, as it does the metal SrVO₃, and VO₂, whose ions really pair."], "caution": "Some of these results are doubtful; see the notes after them.", "structure": {"cell": {"a": 5.254, "c": 4.845}, "sites": [["Bi", "2c", 0.5, 0, 0], ["Zn", "1a", 0, 0, 0.445], ["V", "1b", 0.5, 0.5, 0.4199], ["O", "1a", 0, 0, 0.8332], ["O", "1b", 0.5, 0.5, 0.768], ["O", "4d", 0.2601, 0.2601, 0.2728]], "relaxed_in": "r²SCAN+U (U = 1 eV on V)", "starting_structure": "a calculated one from the Alexandria database"}, "values": {"magnetic_order": "antiferromagnetic", "kind_of_order_is_decided_in_this_method": true, "net_moment_μB_per_formula_unit": 0.0, "site_moments_μB": {"V": [0.71, -0.71], "O2": [0.06, -0.06]}, "with_spin_orbit": {"sizes_of_spin_moments_μB": {"V": 0.7}}, "without_it_on_the_same_k_points": {"sizes_of_spin_moments_μB": {"V": 0.71}}, "list_of_orders": [{"order": "the ground state's order (spins opposed in all of the V–V pairs at 4.85 Å and all at 5.25 Å)", "energy_meV_per_magnetic_atom": -1.3}, {"order": "spins opposed in all of the V–V pairs at 4.85 Å and half at 5.25 Å", "energy_meV_per_magnetic_atom": -0.9}, {"order": "spins opposed in none of the V–V pairs at 4.85 Å and all at 5.25 Å", "energy_meV_per_magnetic_atom": -0.8}, {"order": "spins opposed in all of the V–V pairs at 4.85 Å and none at 5.25 Å", "energy_meV_per_magnetic_atom": -0.7}, {"order": "parallel spins", "energy_meV_per_magnetic_atom": 0}]}, "ground_state": {"method": "r²SCAN+U", "program": "dft", "energy_above_hull_meV_per_atom": 39}, "notes_on_the_results": {"notes": ["By their coarse meshes of k-points, the list's energies can be several meV off.", "Spins are opposed in all of the V–V pairs at 4.85 Å and in all at 5.25 Å. The spins form alternating (111) layers, 2.9 Å apart.", "This is the lowest state found from seven collinear starts. The list's distances and energies, per V, are from rougher runs with fewer k-points, on the structure relaxed from parallel spins. With the full k-points, and relaxed only where that promised a gain, this state lies 1.2 meV per V below parallel spins. Relaxing this order promised next to no gain, so its structure is the one to which the parallel start relaxed. The list leaves out further states, from −0.2 up.", "The electrons with a U may settle in several states, and this is the lowest that a search found in this cell."]}}